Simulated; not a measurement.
{"formula": "Mn3Cr3Se8", "space_group": "R-3m", "property": "plasma frequency and Fermi velocity", "method": {"name": "r²SCAN", "program": "The DFT code and BoltzTraP2 26.3.1", "known_error": "In our tests on 28 metals, its plasma frequencies missed the measured ones by 13% in the median and were mostly too high, most of all in the magnets Fe and FeSn, at 1.7 and 2.6 times the measured."}, "notes": ["BoltzTraP2 interpolated the bands from 189 irreducible k-points. The sums over the Fermi surface are at 300 K, without spin–orbit coupling. The plasma frequency is Drude's, unscreened. All electrons are taken to have one mean free path λ, which isn't calculated. Correlations that make electrons heavier are left out.", "These are the figures of the magnetic order that is given, and can change much with that order.", "The remaining notes are on the crystal's structure and ground state.", "Without a U, r²SCAN can turn an insulating sulfide or selenide with moments into a metal, as r²SCAN did GaV₄S₈ in our tests, though most such metals had no gap in HSE06 either.", "r²SCAN can give a metal moments that are too large, or that the real one lacks, and can choose the wrong order."], "caution": "The crystal's structure or ground state is in some doubt; see the notes after the results.", "values": {"plasma_frequency_eV": 1.34, "rms_fermi_velocity_1e5_m_per_s": 2.8, "resistivity_times_mean_free_path_1e-16_ohm_m2": 88.1, "lowest_plasma_frequency_eV": 0.93, "highest_plasma_frequency_eV": 1.5, "resistivity_times_mean_free_path_along_best_axis_1e-16_ohm_m2": 70.7, "resistivity_times_mean_free_path_along_worst_axis_1e-16_ohm_m2": 173, "spin_polarisation_of_current_percent": 100}, "structure": {"cell": {"a": 7.555, "c": 18.559}, "sites": [["Mn", "3a", 0, 0, 0], ["Mn", "6c", 0, 0, 0.3752], ["Cr", "9d", 0.5, 0, 0.5], ["Se", "6c", 0, 0, 0.2394], ["Se", "18h", 0.1539, 0.8461, 0.0883]], "relaxed_in": "r²SCAN", "starting_structure": "a calculated one from the Alexandria database"}, "ground_state": {"method": "r²SCAN", "program": "dft", "energy_above_hull_meV_per_atom": 13, "magnetic_order": "ferromagnetic"}, "notes_on_the_results": {"notes": ["The plasma frequency is 1.50 eV in the ab plane and 0.93 along c, with a root mean square of 1.34.", "The resistivity times λ is 70.7 × 10⁻¹⁶ Ω m² in the ab plane and 173 along c, with a harmonic mean of 88.1.", "The mean plasma frequency is 1.34 eV for the majority spin and 0.00 eV for the minority spin, which add in squares. In these sums the two spins have 0.19 and 0.00 states per eV and atom. With one relaxation time, the current's spin polarisation is 100%, in favour of the majority spin.", "The remaining notes are on the crystal's structure and ground state.", "The Mn ions lie on a symmetry axis and, by a rough count from the net moment, may have their d level partly filled, and no run started from a Jahn–Teller distortion that alternates from ion to ion. So r²SCAN could have missed a gap that needs such a distortion, or an order of the orbitals or charges."]}, "run_times": {"this_property": ["r²SCAN single point with band energies, 5 runs (14 atoms, 7×7×7 k-mesh, spin-polarised): from 29 s (bands at 32 k-points) to 64 s (bands at 320 k-points) on 16 vCPUs (AMD EPYC), summing to 3.7 min.", "BoltzTraP2, band interpolation and Boltzmann transport, 3 runs (14 atoms): from 3 s (7 bands, 32 irreducible k-points) to 3 s (7 bands, 189 irreducible k-points) on 4 vCPUs (Intel Xeon), summing to 9 s.", "Together these used 60 vCPU-minutes."]}}